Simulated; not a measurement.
{"formula": "Co4MnSe8", "space_group": "F-43m", "property": "relaxed structure and formation energy", "method": {"name": "r²SCAN", "program": "dft", "known_error": "On magnetic metals in our tests, it missed measured formation enthalpies by 0.08 eV per atom and volumes by 2% on average. Its competing phases and elements may have used any of our builds. Put on one zero, their energies agreed within 0.13 meV per atom in nine of ten, but about one magnetic run in fifty ended in another state."}, "notes": ["A learned potential took the relaxation's first steps, and DFT finished it. No distortion of lower symmetry was looked for, except any that an order of spins or orbitals brings, so the crystal may be unstable against one.", "The hull is built from a list of measured and predicted phases of these elements, in the same method. Most of those were relaxed by a learned potential and then loosely by DFT, which in a few left the potential's cell as it was.", "In our tests the cohesive energies of 22 transition metals missed by 0.4 eV per atom on average, and a compound carries its elements' errors in proportion.", "The states at the Fermi level are averaged over about 0.1 eV.", "A label such as Se1 counts that element's sites, in the structure's order.", "Our list of phases has no other structure of this formula, so none was compared.", "Without a U, r²SCAN can turn an insulating sulfide or selenide with moments into a metal, as r²SCAN did GaV₄S₈ in our tests, though most such metals had no gap in HSE06 either.", "r²SCAN can give a metal moments that are too large, or that the real one lacks, and can choose the wrong order."], "caution": "Some of these results are doubtful; see the notes after them.", "structure": {"cell": {"a": 10.031}, "sites": [["Co", "16e", 0.3785, 0.3785, 0.3785], ["Mn", "4a", 0, 0, 0], ["Se", "16e", 0.138, 0.138, 0.138], ["Se", "16e", 0.6117, 0.6117, 0.6117]], "relaxed_in": "r²SCAN", "before_relaxation": {"source": "a calculated one from the Alexandria database", "space_group": "F-43m", "cell": {"a": 10.06}, "sites": [["Co", "16e", 0.3784, 0.3784, 0.3784], ["Mn", "4a", 0, 0, 0], ["Se", "16e", 0.1372, 0.1372, 0.1372], ["Se", "16e", 0.6111, 0.6111, 0.6111]]}}, "values": {"formation_energy_eV_per_atom": -0.387, "energy_above_hull_meV_per_atom": 42, "cohesive_energy_eV_per_atom": 3.65, "band_gap_eV": 0.0, "states_at_fermi_level_per_eV_per_atom": 0.17, "unenhanced_sommerfeld_coefficient_mJ_per_K2_per_mol_of_atoms": 0.4, "density_g_per_cm3": 6.07, "volume_Å3_per_atom": 19.41, "magnetic_order": "ferromagnetic", "kind_of_order_is_decided_in_this_method": true, "net_moment_μB_per_formula_unit": 3.0, "dimensions_of_bonding": 3, "is_polar": false, "nearest_neighbours_Å": {"Co–Se": 2.34, "Mn–Se": 2.4}, "neighbours": {"Co": "6 Se (3 at 2.34 and 3 at 2.42 Å) [CoSe₆ octahedron, angles 82 to 96°]", "Mn": "4 Se at 2.40 Å [MnSe₄ tetrahedron]", "Se1": "1 Mn at 2.40 Å and 3 Co at 2.42 Å", "Se2": "3 Co at 2.34 Å"}, "shortest_distances_of_other_pairs_Å": {"Co–Co": 3.45}, "lowest_mixture_of_other_formulas": [{"formula": "CoSe2", "space_group": "Pnnm", "share_of_atoms": 0.577, "formation_energy_eV_per_atom": -0.335, "structure_is_from": "the Materials Project"}, {"formula": "Co3Se4", "space_group": "Fd-3m", "share_of_atoms": 0.269, "formation_energy_eV_per_atom": -0.339, "structure_is_from": "the Materials Project"}, {"formula": "MnSe", "space_group": "F-43m", "share_of_atoms": 0.154, "formation_energy_eV_per_atom": -0.94, "structure_is_from": "the Materials Project"}], "energy_above_that_mixture_meV_per_atom": 42}, "notes_on_the_results": {"notes": ["Through its 6 Se, Co shares edges with 6 Co, and corners with 3 Mn. Through its 4 Se, Mn shares corners with 12 Co.", "The formation energy is relative to ferromagnetic fcc Co (lower in r²SCAN than its usual form), antiferromagnetic δ-Mn (lower in r²SCAN than its usual form) and trigonal Se.", "The MnSe in the mixture lies 40 meV per atom below its usual form, which is in space group Fm-3m (COD 1541251).", "The relaxed crystal is itself among the listed phases, one from Alexandria.", "The Mn ions lie on a symmetry axis and, by a rough count from the net moment, may have their d level partly filled. Uniform strains that split it led to no clearly lower state, but no run started from a Jahn–Teller distortion that alternates from ion to ion. So r²SCAN could have missed a gap that needs such a distortion, or an order of the orbitals or charges.", "Its electrons could fill whole bands, but these overlap the next by at least 0.75 eV."]}, "run_times": {"relaxation_and_ground_state": ["The learned potential PET-OMat, first guess at the structure, which DFT may not use (13 atoms): 9 s on 4 vCPUs (Intel Xeon).", "r²SCAN single point, 17 runs (13 atoms, spin-polarised): from 17 s (4×4×4 k-mesh) to 56 s (4×4×4 k-mesh, light settings) on 4 vCPUs (AMD EPYC), summing to 8.6 min.", "r²SCAN single point, 12 runs (spin-polarised): from 16 s (13 atoms, 6×6×6 k-mesh, light settings) to 1.9 min (26 atoms, 216 k-points) on 16 vCPUs (AMD EPYC), summing to 8.4 min.", "r²SCAN relaxation (13 atoms, 6×6×6 k-mesh, spin-polarised, 5 steps): 18 s on 16 vCPUs (AMD EPYC).", "r²SCAN single point with band energies, 3 runs (13 atoms, 432 k-points, spin-polarised): from 20 s (bands at 27 k-points) to 27 s (bands at 19 k-points) on 16 vCPUs (AMD EPYC), summing to 71 s.", "Together these used 3.2 vCPU-hours."]}}